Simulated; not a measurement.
{"formula": "AlTeS3", "space_group": "P2_1/c", "property": "orbital make-up of the electronic states", "method": {"name": "r²SCAN+rVV10, with Löwdin's projections of the states", "program": "our DFT code", "known_error": "In our tests on 61 crystals, our DFT code and VASP agreed within 0.05 eV on a centre and 1 point on a share nine times in ten, but another choice of orbitals often changes a share by 10 to 60% of itself, and typically moves a centre by 0.1 eV, or by 0.3 for an early metal's d and 0.7 for a metal's p."}, "notes": ["Our DFT code projects the states on free atoms' orbitals, made orthogonal by Löwdin's method, and our own script averages over energy, so counts and shares are approximate.", "A shell's centre is the mean energy of the middle 80% of its filled states, over all its element's atoms, and its marks are the means around their 10% and 90% points. Its count includes its share of the bonds, so a formally empty shell has one too.", "Energies are from the valence-band top, and states are counted down to −17 eV. A shell may have gaps between its marks, so its centre is a mean and needn't be a level. Weight in a distant band can pull a mark far out, and the centre too.", "The shares of the highest filled and the lowest empty state are means over any states that are degenerate with them. Those within 0.3 eV can differ, since a flatter band nearby can outweigh that state.", "The rest of the states lies in shells that aren't named, such as most elements' outer s, or in no orbital, as between the atoms.", "These states are calculated without spin–orbit coupling, which would split Te 5p."], "caution": "The crystal's structure or ground state is in some doubt; see the notes after the results.", "values": {"filled_shells": {"Al 3p": {"electrons_per_atom": 1.7, "centre_eV": null, "lower_mark_eV": null, "upper_mark_eV": -1.8}, "Te 5s": {"electrons_per_atom": 1.9, "centre_eV": -11.49, "lower_mark_eV": -14.7, "upper_mark_eV": -5.5}, "Te 5p": {"electrons_per_atom": 3.3, "centre_eV": null, "lower_mark_eV": null, "upper_mark_eV": -1.2}, "S 3p": {"electrons_per_atom": 4.6, "centre_eV": -2.42, "lower_mark_eV": -5.2, "upper_mark_eV": -0.7}}, "shares_within_0.3_eV_of_the_valence_band_top_percent": {"S 3p": 70, "Te 5p": 24, "Te 5s": 2, "Al 3p": 1, "the rest": 3}, "shares_within_0.3_eV_of_the_conduction_band_bottom_percent": {"Te 5p": 67, "S 3p": 25, "Te 5s": 2, "Al 3p": 1, "the rest": 4}, "shares_of_the_highest_filled_state_percent": {"S 3p": 66, "Te 5p": 28, "Te 5s": 2, "Al 3p": 1, "the rest": 3}, "shares_of_the_lowest_empty_state_percent": {"Te 5p": 68, "S 3p": 24, "Te 5s": 3, "Al 3p": 1, "the rest": 4}}, "structure": {"cell": {"a": 6.879, "b": 11.787, "c": 6.838, "beta": 115.53}, "sites": [["Al", "4e", 0.0996, 0.2252, 0.4592], ["Te", "4e", 0.2455, 0.5145, 0.6794], ["S", "4e", 0.1209, 0.7399, 0.8814], ["S", "4e", 0.2486, 0.0487, 0.5126], ["S", "4e", 0.381, 0.1494, 0.0758]], "relaxed_in": "r²SCAN+rVV10", "starting_structure": "a calculated one from the Alexandria database"}, "ground_state": {"method": "r²SCAN+rVV10", "program": "our DFT code", "energy_above_hull_meV_per_atom": 67, "magnetic_order": "none"}, "notes_on_the_results": {"notes": ["Part of Al 3p lies far down, among the s bands, which pull its lower mark down to −13.4 eV, and can pull its centre too, which comes out at −6.61 eV, so neither is given as a value.", "Part of Te 5p lies far down, among the s bands, which pull its lower mark down to −9.3 eV, and can pull its centre too, which comes out at −3.97 eV, so neither is given as a value.", "The remaining notes are on the crystal's structure and ground state.", "In r²SCAN+rVV10, a gap as narrow as this crystal's is often half the real one, or less."]}, "run_times": {"this_property": ["Our DFT code, r²SCAN+rVV10 single point with density of states (20 atoms, 75 k-points, 405-point k-mesh for the density of states): 49 s on 16 vCPUs (AMD EPYC)."]}}